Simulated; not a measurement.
{"material": "TiGe₂ on H-terminated diamond(001)", "family": "contacts to diamond", "design": {"semiconductor": "diamond", "face": "(001)", "contact": "TiGe2", "termination": "H"}, "name": "TiGe₂ on H-terminated diamond(001)", "semiconductor": "diamond", "semiconductor_face": "(001)", "contact": "TiGe2", "contact_structure": "C54", "contact_space_group": "Fddd", "spin": "none, so any magnetic order is left out", "terminating_element": "H", "segregated_element": null, "method": "Periodic cells of alternating semiconductor and contact, each with two interfaces and its own orientation of the contact, which takes the strain. The learned potential PET-MAD chose each cell's endings and arrangement. Our DFT code then relaxed all but the semiconductor's middle in r²SCAN (PAW, 480 eV). A barrier joins r²SCAN's Fermi level to the bulk's HSE06 band edges through the electrostatic potential in that middle, with spin–orbit coupling in the valence edge. It and the interface energy are means of the cell's two interfaces. The interface energy is against the bulk semiconductor and the strained contact, whose strain energy is the learned potential's, at the chemical potentials given, which are in the middle of any range that is left free, and against the pure element for any added atoms. That with no reservoir has each cell at the potentials that favour it least, of those that the two crystals allow. A relaxation has settled once its forces are under 0.12 eV/Å and the next step promises under 0.03 eV, or once they are under 0.35 eV/Å and two steps have gained under 0.03 eV.", "check_against_measurements": {"summary": "This method failed its comparison with measurements on such contacts. Against published hole barriers of 38 contacts on bare or terminated diamond, it was 0.62 eV off (root mean square), and 0.31 eV too high on average. The difference between two contacts or terminations was 0.66 eV off, which ties with the 0.67 eV of predicting none. Compounds and interface energies are unchecked. That comparison came before terminated faces were made to keep their order, and a rerun of most of those cases was no better. The calculated gap is 5.30 eV, against a measured 5.47 (as quoted by Baumann and Nemanich, Journal of Applied Physics 83, 2072, 1998). So these values are this method's, and aren't known to be a real contact's.", "properties": {}}, "notes": ["every interface is clean and at 0 K; the search lets the outer 3 to 4 Å of each crystal mix, which for a reactive metal can take up most or all of the contact, as that may be only 11 Å thick", "the search is short and can miss the lowest arrangement, and the barriers have no image lowering or band bending", "the k-mesh is shifted to leave out the zone's centre, so states at a band's very edge aren't sampled; a negative barrier means that the Fermi level lies in the band, and its size is rough", "VASP supplied the band edges' small steps from the k-mesh to the true extrema, and the spin–orbit shift", "each face has one terminating atom for each of its outer atoms, and the search favoured arrangements that keep that layer on it under the contact"], "caution": "Some of these results are doubtful; see the notes after them.", "electron_barrier_eV": 4.93, "hole_barrier_eV": 0.36, "hse06_band_gap_eV": 5.3, "interface_energy_J_per_m2": 1.48, "interface_energy_with_no_reservoir_J_per_m2": 1.58, "values_are": "means over the cells", "cells_without_a_result": 0, "barrier_standard_error_eV": 0.08, "barrier_standard_error_is": "from the 0.14 eV by which such a contact's cells usually scatter", "chemical_potentials_against_the_elements_eV": {"C": 0.0, "Ti": -0.6, "Ge": -0.3}, "cells": [{"contact_face": "(111)", "contact_strains_percent": [4.2, -0.2], "area_angstrom2": 50.7, "formula": "C160H16Ge24Ti12", "electron_barrier_eV": 4.94, "hole_barrier_eV": 0.35, "interface_energy_J_per_m2": 1.44, "k_mesh": [6, 4, 1], "largest_force_eV_per_angstrom": 0.286, "relaxation_settled": true, "thickest_mixed_layer_angstrom": 0.0, "contact_atoms": 36, "contact_atoms_over_3.6_angstrom_from_the_semiconductors": 36, "structure_from_the_learned_potential": {"lattice_angstrom": [[-5.035, 0.0, 0.0], [-2.518, -10.071, 0.0], [2.219, -2.548, 34.96]], "species": ["Ge", "Ge", "Ti", "Ti", "Ti", "Ti", "Ge", "Ge", "Ge", "Ge", "H", "H", "H", "H", "H", "H", "H", "H", "C", "C", "C", "C", "C", "C", "C", "C", "C", "C", "C", "C", "C", "C", "C", "C", "C", "C", "C", "C", "C", "C", "C", "C", "C", "C", "C", "C", "C", "C", "C", "C", "C", "C", "C", "C", "C", "C", "C", "C", "C", "C", "C", "C", "C", "C", "C", "C", "C", "C", "C", "C", "C", "C", "C", "C", "C", "C", "C", "C", "C", "C", "C", "C", "C", "C", "C", "C", "C", "C", "C", "C", "C", "C", "C", "C", "C", "C", "C", "C", "C", "C", "C", "C", "C", "C", "C", "C", "C", "C", "C", "C", "C", "C", "C", "C", "C", "C", "C", "C", "C", "C", "C", "C", "C", "C", "C", "C", "C", "C", "C", "C", "C", "C", "C", "C", "C", "C", "C", "C", "C", "C", "C", "C", "C", "C", "C", "C", "C", "C", "C", "C", "C", "C", "C", "C", "C", "C", "C", "C", "C", "C", "C", "C", "C", "C", "C", "C", "C", "C", "C", "C", "C", "C", "C", "C", "C", "C", "C", "C", "H", "H", "H", "H", "H", "H", "H", "H", "Ge", "Ge", "Ge", "Ge", "Ti", "Ti", "Ti", "Ti", "Ge", "Ge", "Ge", "Ge", "Ge", "Ge", "Ge", "Ge", "Ti", "Ti", "Ti", "Ti", "Ge", "Ge", "Ge", "Ge", "Ge", "Ge"], "cartesian_positions_angstrom": [[-4.301, -1.839, -14.1], [-3.043, -6.876, -14.103], [-5.544, -6.139, -13.557], [-1.77, -1.107, -13.553], [-3.146, -4.148, -12.723], [-6.932, -9.183, -12.721], [-5.706, -3.643, -12.208], [-4.462, -8.681, -12.201], [-4.079, -1.614, -11.659], [-2.817, -6.65, -11.667], [-3.78, -7.582, -8.935], [-3.786, -10.05, -8.951], [-3.785, -5.018, -8.945], [-1.26, -2.535, -8.95], [-6.297, -7.568, -8.949], [-1.258, -5.012, -8.94], [-3.781, -2.536, -8.937], [-6.288, -10.04, -8.935], [-3.783, -9.621, -7.946], [-3.781, -8.005, -7.926], [-1.262, -2.965, -7.944], [-3.778, -4.585, -7.943], [-1.261, -4.58, -7.937], [-6.295, -7.998, -7.946], [-3.782, -2.97, -7.935], [-6.296, -9.614, -7.929], [-5.044, -7.649, -7.121], [-2.514, -7.65, -7.127], [-5.04, -2.613, -7.128], [-5.036, -9.973, -7.123], [-2.526, -9.973, -7.127], [-5.038, -4.942, -7.131], [-2.521, -4.941, -7.132], [-2.522, -2.61, -7.132], [-2.527, -1.26, -6.316], [-2.525, -6.292, -6.32], [-5.034, -6.292, -6.315], [-5.035, -1.258, -6.317], [-5.035, -3.778, -6.142], [-5.039, -8.812, -6.133], [-2.514, -3.777, -6.147], [-2.521, -8.812, -6.137], [-3.78, -6.297, -5.385], [-6.297, -6.297, -5.396], [-1.263, -1.259, -5.395], [-3.781, -1.257, -5.385], [-3.774, -3.777, -5.295], [-3.781, -8.818, -5.287], [-1.257, -3.776, -5.29], [-6.298, -8.806, -5.287], [-3.776, -5.043, -4.45], [-3.777, -7.548, -4.448], [-6.295, -7.538, -4.446], [-6.294, -5.049, -4.452], [-3.776, -2.51, -4.451], [-3.776, -0.008, -4.447], [-1.26, -0.016, -4.447], [-1.258, -2.506, -4.451], [-5.036, -10.071, -3.561], [-5.036, -7.553, -3.561], [-5.036, -5.036, -3.561], [-2.518, -10.071, -3.561], [-2.518, -7.553, -3.561], [-2.518, -5.036, -3.561], [-2.518, -2.518, -3.561], [-5.036, -2.518, -3.561], [-5.036, -8.812, -2.67], [-5.036, -6.294, -2.67], [-5.036, -3.777, -2.67], [-2.518, -8.812, -2.67], [-2.518, -6.294, -2.67], [-2.518, -3.777, -2.67], [-2.518, -1.259, -2.67], [-5.036, -1.259, -2.67], [-1.259, -1.259, -1.78], [-3.777, -8.812, -1.78], [-3.777, -6.294, -1.78], [-3.777, -1.259, -1.78], [-6.294, -8.812, -1.78], [-6.294, -6.294, -1.78], [-1.259, -3.777, -1.78], [-3.777, -3.777, -1.78], [-3.777, -10.071, -0.89], [-3.777, -7.553, -0.89], [-3.777, -5.036, -0.89], [-3.777, 0.0, -0.89], [-6.294, -7.553, -0.89], [-6.294, -5.036, -0.89], [-1.259, -2.518, -0.89], [-3.777, -2.518, -0.89], [-5.036, -2.518, 0.0], [-2.518, -10.071, 0.0], [-2.518, -7.553, 0.0], [-2.518, -2.518, 0.0], [-5.036, -10.071, 0.0], [-5.036, -7.553, 0.0], [-5.036, -5.036, 0.0], [-2.518, -5.036, 0.0], [-5.036, -1.259, 0.89], [-2.518, -8.812, 0.89], [-2.518, -6.294, 0.89], [-2.518, -1.259, 0.89], [-5.036, -8.812, 0.89], [-5.036, -6.294, 0.89], [-5.036, -3.777, 0.89], [-2.518, -3.777, 0.89], [-3.777, -3.777, 1.78], [-3.777, -1.259, 1.78], [-6.294, -8.812, 1.78], [-1.259, -3.777, 1.78], [-1.259, -1.259, 1.78], [-3.777, -8.812, 1.78], [-3.777, -6.294, 1.78], [-6.294, -6.294, 1.78], [-3.777, -2.518, 2.67], [-6.294, -10.071, 2.67], [-6.294, -7.553, 2.67], [-1.259, -2.518, 2.67], [-3.777, -10.071, 2.67], [-3.777, -7.553, 2.67], [-3.777, -5.036, 2.67], [-1.259, -5.036, 2.67], [-2.518, -5.036, 3.561], [-2.518, -2.518, 3.561], [-5.036, -10.071, 3.561], [-5.036, -5.036, 3.561], [-5.036, -2.518, 3.561], [-2.518, -10.071, 3.561], [-2.518, -7.553, 3.561], [-5.036, -7.553, 3.561], [-2.518, -8.824, 4.446], [-5.03, -8.825, 4.449], [-2.518, -6.282, 4.446], [-5.038, -1.246, 4.448], [-2.516, -1.247, 4.448], [-5.032, -6.282, 4.447], [-2.516, -3.789, 4.449], [-5.034, -3.79, 4.447], [-6.294, -8.825, 5.334], [-3.774, -6.279, 5.337], [-3.773, -8.828, 5.337], [-1.26, -1.243, 5.341], [-1.257, -3.793, 5.337], [-6.293, -6.277, 5.333], [-3.776, -1.243, 5.335], [-3.776, -3.792, 5.338], [-1.261, -2.521, 6.176], [-3.782, -2.516, 6.172], [-3.771, -7.554, 6.177], [-6.291, -7.551, 6.172], [-1.259, -5.036, 6.281], [-3.776, -5.037, 6.28], [-6.294, -10.07, 6.277], [-3.774, -10.068, 6.283], [-2.523, -2.52, 7.022], [-5.038, -2.519, 7.027], [-5.034, -7.555, 7.023], [-2.511, -7.551, 7.026], [-2.519, -5.034, 7.207], [-5.037, -10.074, 7.205], [-5.035, -5.04, 7.207], [-2.513, -10.07, 7.209], [-2.518, -3.68, 8.017], [-2.515, -1.356, 8.012], [-5.045, -3.683, 8.015], [-5.036, -1.354, 8.017], [-5.03, -8.716, 8.013], [-2.516, -6.388, 8.016], [-5.036, -6.395, 8.014], [-2.513, -8.713, 8.015], [-3.782, -3.323, 8.82], [-1.26, -1.713, 8.828], [-3.773, -1.706, 8.821], [-1.263, -3.33, 8.834], [-6.294, -6.75, 8.826], [-6.288, -8.365, 8.827], [-3.771, -8.357, 8.825], [-3.775, -6.742, 8.824], [-3.771, -1.267, 9.82], [-1.261, -1.28, 9.831], [-1.264, -3.764, 9.836], [-3.787, -3.756, 9.822], [-6.297, -6.321, 9.831], [-6.284, -8.795, 9.83], [-3.77, -8.785, 9.83], [-3.774, -6.306, 9.826], [-2.351, -7.023, 12.563], [-3.606, -1.986, 12.56], [-5.757, -4.978, 13.022], [-4.51, -10.013, 13.03], [-7.085, -9.552, 13.596], [-3.301, -4.518, 13.592], [-0.945, -2.571, 14.455], [-4.722, -7.608, 14.458], [-2.195, -6.883, 14.995], [-3.454, -1.847, 14.996], [-4.776, -4.971, 15.668], [-3.516, -10.006, 15.674], [-2.233, -4.201, 16.122], [-6.009, -9.237, 16.124], [-4.714, -2.194, 17.176], [-3.454, -7.228, 17.175], [-2.17, -1.572, 17.383], [-5.944, -6.607, 17.382], [-3.357, -4.645, 18.457], [-7.135, -9.682, 18.458], [-0.815, -4.036, 18.668], [-4.592, -9.071, 18.669], [-3.3, -2.028, 19.724], [-2.041, -7.063, 19.721], [-0.762, -1.261, 20.14], [-4.539, -6.297, 20.135]]}, "structure_relaxed_in_r2scan": {"lattice_angstrom": [[-5.035, 0.0, 0.0], [-2.518, -10.071, 0.0], [2.105, -2.576, 34.971]], "species": ["Ge", "Ge", "Ti", "Ti", "Ti", "Ti", "Ge", "Ge", "Ge", "Ge", "H", "H", "H", "H", "H", "H", "H", "H", "C", "C", "C", "C", "C", "C", "C", "C", "C", "C", "C", "C", "C", "C", "C", "C", "C", "C", "C", "C", "C", "C", "C", "C", "C", "C", "C", "C", "C", "C", "C", "C", "C", "C", "C", "C", "C", "C", "C", "C", "C", "C", "C", "C", "C", "C", "C", "C", "C", "C", "C", "C", "C", "C", "C", "C", "C", "C", "C", "C", "C", "C", "C", "C", "C", "C", "C", "C", "C", "C", "C", "C", "C", "C", "C", "C", "C", "C", "C", "C", "C", "C", "C", "C", "C", "C", "C", "C", "C", "C", "C", "C", "C", "C", "C", "C", "C", "C", "C", "C", "C", "C", "C", "C", "C", "C", "C", "C", "C", "C", "C", "C", "C", "C", "C", "C", "C", "C", "C", "C", "C", "C", "C", "C", "C", "C", "C", "C", "C", "C", "C", "C", "C", "C", "C", "C", "C", "C", "C", "C", "C", "C", "C", "C", "C", "C", "C", "C", "C", "C", "C", "C", "C", "C", "C", "C", "C", "C", "C", "C", "H", "H", "H", "H", "H", "H", "H", "H", "Ge", "Ge", "Ge", "Ge", "Ti", "Ti", "Ti", "Ti", "Ge", "Ge", "Ge", "Ge", "Ge", "Ge", "Ge", "Ge", "Ti", "Ti", "Ti", "Ti", "Ge", "Ge", "Ge", "Ge", "Ge", "Ge"], "cartesian_positions_angstrom": [[-4.259, -1.803, -14.125], [-3.0, -6.838, -14.121], [-5.5, -6.119, -13.604], [-1.724, -1.084, -13.603], [-3.165, -4.162, -12.732], [-6.941, -9.195, -12.73], [-5.753, -3.666, -12.207], [-4.493, -8.697, -12.208], [-4.165, -1.656, -11.686], [-2.894, -6.691, -11.68], [-3.786, -7.565, -8.948], [-3.775, -10.053, -8.945], [-3.773, -5.017, -8.95], [-1.257, -2.533, -8.947], [-6.289, -7.566, -8.949], [-1.267, -5.021, -8.95], [-3.783, -2.53, -8.941], [-6.3, -10.05, -8.949], [-3.778, -9.622, -7.939], [-3.777, -7.998, -7.944], [-1.26, -2.964, -7.941], [-3.779, -4.588, -7.943], [-1.26, -4.59, -7.945], [-6.298, -7.997, -7.945], [-3.781, -2.962, -7.937], [-6.297, -9.621, -7.943], [-5.039, -7.643, -7.131], [-2.518, -7.643, -7.13], [-5.038, -2.606, -7.129], [-5.038, -9.976, -7.132], [-2.519, -9.979, -7.13], [-5.039, -4.944, -7.13], [-2.519, -4.944, -7.132], [-2.52, -2.608, -7.13], [-2.52, -1.257, -6.325], [-2.521, -6.294, -6.324], [-5.039, -6.291, -6.322], [-5.04, -1.258, -6.324], [-5.035, -3.776, -6.146], [-5.039, -8.812, -6.142], [-2.517, -3.775, -6.146], [-2.52, -8.809, -6.145], [-3.78, -6.295, -5.392], [-6.297, -6.295, -5.39], [-1.262, -1.256, -5.39], [-3.78, -1.257, -5.392], [-3.778, -3.776, -5.292], [-3.78, -8.811, -5.292], [-1.257, -3.776, -5.293], [-6.297, -8.812, -5.292], [-3.779, -5.045, -4.449], [-3.775, -7.543, -4.449], [-6.297, -7.546, -4.449], [-6.292, -5.044, -4.449], [-3.775, -2.507, -4.45], [-3.776, -0.007, -4.449], [-1.26, -0.007, -4.448], [-1.26, -2.508, -4.45], [-5.036, -10.071, -3.561], [-5.036, -7.553, -3.561], [-5.036, -5.036, -3.561], [-2.518, -10.071, -3.561], [-2.518, -7.553, -3.561], [-2.518, -5.036, -3.561], [-2.518, -2.518, -3.561], [-5.036, -2.518, -3.561], [-5.036, -8.812, -2.67], [-5.036, -6.294, -2.67], [-5.036, -3.777, -2.67], [-2.518, -8.812, -2.67], [-2.518, -6.294, -2.67], [-2.518, -3.777, -2.67], [-2.518, -1.259, -2.67], [-5.036, -1.259, -2.67], [-1.259, -1.259, -1.78], [-3.777, -8.812, -1.78], [-3.777, -6.294, -1.78], [-3.777, -1.259, -1.78], [-6.294, -8.812, -1.78], [-6.294, -6.294, -1.78], [-1.259, -3.777, -1.78], [-3.777, -3.777, -1.78], [-3.777, -10.071, -0.89], [-3.777, -7.553, -0.89], [-3.777, -5.036, -0.89], [-3.777, 0.0, -0.89], [-6.294, -7.553, -0.89], [-6.294, -5.036, -0.89], [-1.259, -2.518, -0.89], [-3.777, -2.518, -0.89], [-5.036, -2.518, 0.0], [-2.518, -10.071, 0.0], [-2.518, -7.553, 0.0], [-2.518, -2.518, 0.0], [-5.036, -10.071, 0.0], [-5.036, -7.553, 0.0], [-5.036, -5.036, 0.0], [-2.518, -5.036, 0.0], [-5.036, -1.259, 0.89], [-2.518, -8.812, 0.89], [-2.518, -6.294, 0.89], [-2.518, -1.259, 0.89], [-5.036, -8.812, 0.89], [-5.036, -6.294, 0.89], [-5.036, -3.777, 0.89], [-2.518, -3.777, 0.89], [-3.777, -3.777, 1.78], [-3.777, -1.259, 1.78], [-6.294, -8.812, 1.78], [-1.259, -3.777, 1.78], [-1.259, -1.259, 1.78], [-3.777, -8.812, 1.78], [-3.777, -6.294, 1.78], [-6.294, -6.294, 1.78], [-3.777, -2.518, 2.67], [-6.294, -10.071, 2.67], [-6.294, -7.553, 2.67], [-1.259, -2.518, 2.67], [-3.777, -10.071, 2.67], [-3.777, -7.553, 2.67], [-3.777, -5.036, 2.67], [-1.259, -5.036, 2.67], [-2.518, -5.036, 3.561], [-2.518, -2.518, 3.561], [-5.036, -10.071, 3.561], [-5.036, -5.036, 3.561], [-5.036, -2.518, 3.561], [-2.518, -10.071, 3.561], [-2.518, -7.553, 3.561], [-5.036, -7.553, 3.561], [-2.516, -8.827, 4.452], [-5.036, -8.827, 4.453], [-2.514, -6.28, 4.452], [-5.035, -1.245, 4.451], [-2.516, -1.245, 4.451], [-5.031, -6.28, 4.453], [-2.517, -3.791, 4.451], [-5.034, -3.79, 4.452], [-6.294, -8.827, 5.346], [-3.772, -6.28, 5.345], [-3.776, -8.826, 5.344], [-1.258, -1.247, 5.341], [-1.258, -3.789, 5.341], [-6.291, -6.28, 5.345], [-3.776, -1.246, 5.341], [-3.776, -3.791, 5.343], [-1.262, -2.518, 6.179], [-3.777, -2.518, 6.178], [-3.773, -7.553, 6.181], [-6.291, -7.554, 6.18], [-1.257, -5.033, 6.285], [-3.776, -5.034, 6.287], [-6.294, -10.073, 6.285], [-3.776, -10.073, 6.283], [-2.519, -2.518, 7.031], [-5.037, -2.52, 7.028], [-5.033, -7.551, 7.032], [-2.514, -7.553, 7.032], [-2.516, -5.034, 7.212], [-5.035, -10.069, 7.21], [-5.035, -5.033, 7.213], [-2.517, -10.071, 7.21], [-2.513, -3.684, 8.022], [-2.513, -1.349, 8.018], [-5.032, -3.684, 8.023], [-5.034, -1.351, 8.017], [-5.037, -8.721, 8.02], [-2.519, -6.385, 8.022], [-5.035, -6.383, 8.022], [-2.517, -8.721, 8.022], [-3.773, -3.328, 8.835], [-1.255, -1.707, 8.835], [-3.774, -1.704, 8.827], [-1.255, -3.331, 8.838], [-6.294, -6.739, 8.835], [-6.294, -8.364, 8.834], [-3.778, -8.362, 8.833], [-3.777, -6.736, 8.838], [-3.776, -1.266, 9.829], [-1.254, -1.278, 9.842], [-1.254, -3.759, 9.844], [-3.772, -3.757, 9.842], [-6.292, -6.301, 9.838], [-6.294, -8.795, 9.839], [-3.779, -8.792, 9.839], [-3.781, -6.301, 9.842], [-2.268, -7.017, 12.587], [-3.518, -1.982, 12.594], [-5.706, -5.003, 13.098], [-4.446, -10.035, 13.097], [-7.034, -9.548, 13.63], [-3.258, -4.514, 13.628], [-0.924, -2.559, 14.507], [-4.702, -7.594, 14.508], [-2.166, -6.878, 15.024], [-3.424, -1.842, 15.029], [-4.744, -4.945, 15.737], [-3.485, -9.981, 15.737], [-2.197, -4.228, 16.138], [-5.974, -9.263, 16.139], [-4.721, -2.226, 17.168], [-3.463, -7.262, 17.166], [-2.168, -1.549, 17.424], [-5.945, -6.586, 17.422], [-3.41, -4.668, 18.447], [-7.186, -9.704, 18.448], [-0.856, -3.994, 18.702], [-4.633, -9.029, 18.703], [-3.381, -1.991, 19.732], [-2.122, -7.027, 19.731], [-0.836, -1.276, 20.127], [-4.612, -6.311, 20.127]]}}, {"contact_face": "(111)", "contact_strains_percent": [3.1, 0.8], "area_angstrom2": 50.7, "formula": "C160H16Ge28Ti16", "electron_barrier_eV": 4.91, "hole_barrier_eV": 0.39, "interface_energy_J_per_m2": 1.38, "k_mesh": [6, 4, 1], "largest_force_eV_per_angstrom": 0.33, "relaxation_settled": true, "thickest_mixed_layer_angstrom": 0.0, "contact_atoms": 44, "contact_atoms_over_3.6_angstrom_from_the_semiconductors": 44, "structure_from_the_learned_potential": {"lattice_angstrom": [[-5.035, 0.0, 0.0], [-2.518, -10.071, 0.0], [1.454, 1.922, 37.456]], "species": ["Ge", "Ge", "Ge", "Ge", "Ti", "Ti", "Ge", "Ge", "Ti", "Ti", "Ge", "Ge", "H", "H", "H", "H", "H", "H", "H", "H", "C", "C", "C", "C", "C", "C", "C", "C", "C", "C", "C", "C", "C", "C", "C", "C", "C", "C", "C", "C", "C", "C", "C", "C", "C", "C", "C", "C", "C", "C", "C", "C", "C", "C", "C", "C", "C", "C", "C", "C", "C", "C", "C", "C", "C", "C", "C", "C", "C", "C", "C", "C", "C", "C", "C", "C", "C", "C", "C", "C", "C", "C", "C", "C", "C", "C", "C", "C", "C", "C", "C", "C", "C", "C", "C", "C", "C", "C", "C", "C", "C", "C", "C", "C", "C", "C", "C", "C", "C", "C", "C", "C", "C", "C", "C", "C", "C", "C", "C", "C", "C", "C", "C", "C", "C", "C", "C", "C", "C", "C", "C", "C", "C", "C", "C", "C", "C", "C", "C", "C", "C", "C", "C", "C", "C", "C", "C", "C", "C", "C", "C", "C", "C", "C", "C", "C", "C", "C", "C", "C", "C", "C", "C", "C", "C", "C", "C", "C", "C", "C", "C", "C", "C", "C", "C", "C", "C", "C", "C", "C", "H", "H", "H", "H", "H", "H", "H", "H", "Ge", "Ge", "Ti", "Ti", "Ge", "Ge", "Ti", "Ti", "Ge", "Ge", "Ge", "Ge", "Ge", "Ge", "Ti", "Ti", "Ti", "Ti", "Ge", "Ge", "Ge", "Ge", "Ge", "Ge", "Ge", "Ge", "Ti", "Ti", "Ti", "Ti", "Ge", "Ge"], "cartesian_positions_angstrom": [[-6.345, -5.807, -14.579], [-5.085, -0.77, -14.574], [-1.392, -3.047, -14.182], [-2.651, -8.084, -14.178], [-5.147, -7.558, -12.994], [-3.89, -2.522, -12.992], [-3.954, -5.187, -12.872], [-2.702, -0.148, -12.852], [-6.472, -4.568, -12.146], [-7.734, -9.599, -12.134], [-2.48, -7.029, -11.623], [-1.229, -1.993, -11.624], [-3.769, -5.025, -8.94], [-1.254, -2.52, -8.935], [-6.284, -10.064, -8.942], [-3.763, -7.557, -8.932], [-3.775, -10.052, -8.944], [-1.266, -5.025, -8.93], [-3.769, -2.538, -8.945], [-6.305, -7.553, -8.94], [-3.769, -4.584, -7.94], [-1.256, -2.965, -7.935], [-3.775, -7.998, -7.934], [-3.772, -9.62, -7.939], [-1.254, -4.579, -7.93], [-6.291, -9.619, -7.94], [-3.774, -2.968, -7.94], [-6.293, -7.995, -7.941], [-2.514, -4.939, -7.126], [-5.027, -4.941, -7.128], [-5.034, -2.611, -7.126], [-2.514, -9.975, -7.128], [-5.032, -9.978, -7.132], [-2.514, -2.612, -7.129], [-5.034, -7.646, -7.122], [-2.514, -7.645, -7.124], [-2.514, -1.256, -6.315], [-5.032, -1.258, -6.314], [-5.036, -6.293, -6.311], [-2.517, -6.294, -6.311], [-2.516, -8.811, -6.14], [-5.032, -8.815, -6.143], [-5.033, -3.778, -6.144], [-2.518, -3.774, -6.143], [-3.773, -1.255, -5.387], [-1.255, -1.261, -5.388], [-3.775, -6.296, -5.387], [-6.296, -6.296, -5.386], [-3.775, -8.813, -5.29], [-1.257, -3.778, -5.293], [-6.292, -8.812, -5.289], [-3.776, -3.777, -5.292], [-1.259, -0.011, -4.449], [-3.776, -0.01, -4.447], [-3.777, -2.506, -4.45], [-1.259, -2.51, -4.448], [-3.777, -7.546, -4.448], [-6.294, -5.048, -4.45], [-3.776, -5.046, -4.448], [-6.295, -7.541, -4.449], [-5.036, -10.071, -3.561], [-5.036, -7.553, -3.561], [-5.036, -5.036, -3.561], [-2.518, -10.071, -3.561], [-2.518, -7.553, -3.561], [-2.518, -5.036, -3.561], [-2.518, -2.518, -3.561], [-5.036, -2.518, -3.561], [-5.036, -8.812, -2.67], [-5.036, -6.294, -2.67], [-5.036, -3.777, -2.67], [-2.518, -8.812, -2.67], [-2.518, -6.294, -2.67], [-2.518, -3.777, -2.67], [-2.518, -1.259, -2.67], [-5.036, -1.259, -2.67], [-1.259, -1.259, -1.78], [-3.777, -8.812, -1.78], [-3.777, -6.294, -1.78], [-3.777, -1.259, -1.78], [-6.294, -8.812, -1.78], [-6.294, -6.294, -1.78], [-1.259, -3.777, -1.78], [-3.777, -3.777, -1.78], [-3.777, -10.071, -0.89], [-3.777, -7.553, -0.89], [-3.777, -5.036, -0.89], [-3.777, 0.0, -0.89], [-6.294, -7.553, -0.89], [-6.294, -5.036, -0.89], [-1.259, -2.518, -0.89], [-3.777, -2.518, -0.89], [-5.036, -2.518, 0.0], [-2.518, -10.071, 0.0], [-2.518, -7.553, 0.0], [-2.518, -2.518, 0.0], [-5.036, -10.071, 0.0], [-5.036, -7.553, 0.0], [-5.036, -5.036, 0.0], [-2.518, -5.036, 0.0], [-5.036, -1.259, 0.89], [-2.518, -8.812, 0.89], [-2.518, -6.294, 0.89], [-2.518, -1.259, 0.89], [-5.036, -8.812, 0.89], [-5.036, -6.294, 0.89], [-5.036, -3.777, 0.89], [-2.518, -3.777, 0.89], [-3.777, -3.777, 1.78], [-3.777, -1.259, 1.78], [-6.294, -8.812, 1.78], [-1.259, -3.777, 1.78], [-1.259, -1.259, 1.78], [-3.777, -8.812, 1.78], [-3.777, -6.294, 1.78], [-6.294, -6.294, 1.78], [-3.777, -2.518, 2.67], [-6.294, -10.071, 2.67], [-6.294, -7.553, 2.67], [-1.259, -2.518, 2.67], [-3.777, -10.071, 2.67], [-3.777, -7.553, 2.67], [-3.777, -5.036, 2.67], [-1.259, -5.036, 2.67], [-2.518, -5.036, 3.561], [-2.518, -2.518, 3.561], [-5.036, -10.071, 3.561], [-5.036, -5.036, 3.561], [-5.036, -2.518, 3.561], [-2.518, -10.071, 3.561], [-2.518, -7.553, 3.561], [-5.036, -7.553, 3.561], [-2.525, -6.281, 4.448], [-2.524, -8.826, 4.448], [-5.042, -1.244, 4.452], [-2.522, -3.789, 4.45], [-5.042, -6.283, 4.447], [-2.525, -1.245, 4.448], [-5.039, -3.789, 4.448], [-5.041, -8.828, 4.451], [-6.301, -8.825, 5.338], [-6.299, -6.279, 5.337], [-3.785, -6.278, 5.335], [-3.786, -3.794, 5.338], [-1.26, -3.791, 5.337], [-3.78, -1.245, 5.337], [-3.781, -8.828, 5.336], [-1.268, -1.247, 5.338], [-3.786, -2.518, 6.177], [-3.785, -7.552, 6.176], [-6.304, -7.553, 6.179], [-1.269, -2.52, 6.177], [-6.306, -10.076, 6.278], [-1.27, -0.001, 6.277], [-3.782, -5.033, 6.285], [-1.265, -5.034, 6.283], [-2.527, -2.518, 7.03], [-5.043, -7.555, 7.03], [-2.526, -7.556, 7.032], [-5.046, -2.513, 7.03], [-5.043, -5.034, 7.209], [-5.046, 0.001, 7.206], [-2.529, -0.001, 7.203], [-2.525, -5.035, 7.21], [-5.042, -8.718, 8.014], [-5.048, -3.68, 8.014], [-5.046, -6.39, 8.016], [-2.527, -8.718, 8.018], [-2.53, -3.68, 8.018], [-5.048, -1.352, 8.02], [-2.526, -1.353, 8.019], [-2.526, -6.389, 8.017], [-3.79, -3.321, 8.823], [-6.3, -8.364, 8.825], [-1.269, -1.708, 8.83], [-6.305, -6.749, 8.828], [-3.785, -6.745, 8.827], [-3.786, -8.363, 8.828], [-1.269, -3.323, 8.828], [-3.787, -1.713, 8.822], [-3.794, -3.753, 9.827], [-6.294, -8.807, 9.824], [-1.279, -1.256, 9.826], [-6.304, -6.32, 9.835], [-3.795, -8.798, 9.83], [-3.784, -6.302, 9.828], [-1.264, -3.756, 9.83], [-3.782, -1.278, 9.826], [-5.287, -9.369, 12.568], [-4.03, -4.33, 12.57], [-5.08, -6.794, 13.063], [-3.824, -1.754, 13.075], [-2.56, -6.166, 13.794], [-1.305, -1.129, 13.81], [-1.37, -3.793, 13.918], [-2.626, -8.83, 13.919], [-5.123, -8.283, 15.127], [-3.865, -3.248, 15.132], [-5.201, -5.532, 15.508], [-3.941, -0.494, 15.514], [-1.384, -2.406, 16.386], [-2.642, -7.444, 16.383], [-3.808, -9.844, 16.746], [-2.547, -4.81, 16.743], [-5.097, -6.741, 17.802], [-3.84, -1.705, 17.805], [-5.052, -4.065, 18.032], [-6.312, -9.099, 18.032], [-1.275, -1.03, 19.026], [-2.532, -6.066, 19.024], [-2.532, -3.366, 19.358], [-3.792, -8.4, 19.359], [-3.795, -0.338, 20.368], [-5.052, -5.375, 20.368], [-6.263, -7.73, 20.575], [-5.003, -2.694, 20.572], [-2.519, -4.624, 21.636], [-3.78, -9.659, 21.638], [-2.41, -1.996, 22.003], [-3.67, -7.03, 22.006]]}, "structure_relaxed_in_r2scan": {"lattice_angstrom": [[-5.035, 0.0, 0.0], [-2.518, -10.071, 0.0], [1.426, 1.804, 37.391]], "species": ["Ge", "Ge", "Ge", "Ge", "Ti", "Ti", "Ge", "Ge", "Ti", "Ti", "Ge", "Ge", "H", "H", "H", "H", "H", "H", "H", "H", "C", "C", "C", "C", "C", "C", "C", "C", "C", "C", "C", "C", "C", "C", "C", "C", "C", "C", "C", "C", "C", "C", "C", "C", "C", "C", "C", "C", "C", "C", "C", "C", "C", "C", "C", "C", "C", "C", "C", "C", "C", "C", "C", "C", "C", "C", "C", "C", "C", "C", "C", "C", "C", "C", "C", "C", "C", "C", "C", "C", "C", "C", "C", "C", "C", "C", "C", "C", "C", "C", "C", "C", "C", "C", "C", "C", "C", "C", "C", "C", "C", "C", "C", "C", "C", "C", "C", "C", "C", "C", "C", "C", "C", "C", "C", "C", "C", "C", "C", "C", "C", "C", "C", "C", "C", "C", "C", "C", "C", "C", "C", "C", "C", "C", "C", "C", "C", "C", "C", "C", "C", "C", "C", "C", "C", "C", "C", "C", "C", "C", "C", "C", "C", "C", "C", "C", "C", "C", "C", "C", "C", "C", "C", "C", "C", "C", "C", "C", "C", "C", "C", "C", "C", "C", "C", "C", "C", "C", "C", "C", "H", "H", "H", "H", "H", "H", "H", "H", "Ge", "Ge", "Ti", "Ti", "Ge", "Ge", "Ti", "Ti", "Ge", "Ge", "Ge", "Ge", "Ge", "Ge", "Ti", "Ti", "Ti", "Ti", "Ge", "Ge", "Ge", "Ge", "Ge", "Ge", "Ge", "Ge", "Ti", "Ti", "Ti", "Ti", "Ge", "Ge"], "cartesian_positions_angstrom": [[-6.381, -5.848, -14.555], [-5.121, -0.812, -14.554], [-1.402, -3.094, -14.247], [-2.661, -8.127, -14.245], [-5.115, -7.526, -12.98], [-3.855, -2.491, -12.98], [-3.967, -5.127, -12.705], [-2.709, -0.09, -12.704], [-6.482, -4.528, -12.14], [-7.741, -9.562, -12.14], [-2.48, -7.003, -11.721], [-1.22, -1.967, -11.728], [-3.775, -5.021, -8.957], [-1.261, -2.544, -8.941], [-6.293, -10.044, -8.941], [-3.777, -7.56, -8.954], [-3.778, -10.044, -8.941], [-1.26, -5.03, -8.958], [-3.776, -2.542, -8.946], [-6.291, -7.564, -8.951], [-3.776, -4.592, -7.95], [-1.259, -2.973, -7.935], [-3.776, -7.99, -7.948], [-3.776, -9.612, -7.933], [-1.259, -4.595, -7.95], [-6.295, -9.616, -7.932], [-3.777, -2.969, -7.939], [-6.293, -7.994, -7.946], [-2.518, -4.947, -7.137], [-5.034, -4.946, -7.138], [-5.036, -2.612, -7.128], [-2.519, -9.98, -7.127], [-5.035, -9.98, -7.128], [-2.517, -2.612, -7.128], [-5.034, -7.64, -7.134], [-2.518, -7.641, -7.135], [-2.516, -1.262, -6.321], [-5.033, -1.261, -6.32], [-5.034, -6.293, -6.324], [-2.517, -6.294, -6.324], [-2.518, -8.807, -6.142], [-5.038, -8.807, -6.144], [-5.032, -3.781, -6.142], [-2.516, -3.782, -6.142], [-3.774, -1.259, -5.392], [-1.257, -1.259, -5.392], [-3.775, -6.294, -5.394], [-6.294, -6.292, -5.396], [-3.779, -8.812, -5.295], [-1.256, -3.778, -5.292], [-6.295, -8.811, -5.29], [-3.774, -3.778, -5.29], [-1.258, -0.008, -4.451], [-3.777, -0.009, -4.451], [-3.776, -2.51, -4.451], [-1.259, -2.511, -4.451], [-3.777, -7.545, -4.452], [-6.294, -5.044, -4.451], [-3.777, -5.046, -4.451], [-6.294, -7.541, -4.451], [-5.036, -10.071, -3.561], [-5.036, -7.553, -3.561], [-5.036, -5.036, -3.561], [-2.518, -10.071, -3.561], [-2.518, -7.553, -3.561], [-2.518, -5.036, -3.561], [-2.518, -2.518, -3.561], [-5.036, -2.518, -3.561], [-5.036, -8.812, -2.67], [-5.036, -6.294, -2.67], [-5.036, -3.777, -2.67], [-2.518, -8.812, -2.67], [-2.518, -6.294, -2.67], [-2.518, -3.777, -2.67], [-2.518, -1.259, -2.67], [-5.036, -1.259, -2.67], [-1.259, -1.259, -1.78], [-3.777, -8.812, -1.78], [-3.777, -6.294, -1.78], [-3.777, -1.259, -1.78], [-6.294, -8.812, -1.78], [-6.294, -6.294, -1.78], [-1.259, -3.777, -1.78], [-3.777, -3.777, -1.78], [-3.777, -10.071, -0.89], [-3.777, -7.553, -0.89], [-3.777, -5.036, -0.89], [-3.777, 0.0, -0.89], [-6.294, -7.553, -0.89], [-6.294, -5.036, -0.89], [-1.259, -2.518, -0.89], [-3.777, -2.518, -0.89], [-5.036, -2.518, 0.0], [-2.518, -10.071, 0.0], [-2.518, -7.553, 0.0], [-2.518, -2.518, 0.0], [-5.036, -10.071, 0.0], [-5.036, -7.553, 0.0], [-5.036, -5.036, 0.0], [-2.518, -5.036, 0.0], [-5.036, -1.259, 0.89], [-2.518, -8.812, 0.89], [-2.518, -6.294, 0.89], [-2.518, -1.259, 0.89], [-5.036, -8.812, 0.89], [-5.036, -6.294, 0.89], [-5.036, -3.777, 0.89], [-2.518, -3.777, 0.89], [-3.777, -3.777, 1.78], [-3.777, -1.259, 1.78], [-6.294, -8.812, 1.78], [-1.259, -3.777, 1.78], [-1.259, -1.259, 1.78], [-3.777, -8.812, 1.78], [-3.777, -6.294, 1.78], [-6.294, -6.294, 1.78], [-3.777, -2.518, 2.67], [-6.294, -10.071, 2.67], [-6.294, -7.553, 2.67], [-1.259, -2.518, 2.67], [-3.777, -10.071, 2.67], [-3.777, -7.553, 2.67], [-3.777, -5.036, 2.67], [-1.259, -5.036, 2.67], [-2.518, -5.036, 3.561], [-2.518, -2.518, 3.561], [-5.036, -10.071, 3.561], [-5.036, -5.036, 3.561], [-5.036, -2.518, 3.561], [-2.518, -10.071, 3.561], [-2.518, -7.553, 3.561], [-5.036, -7.553, 3.561], [-2.518, -6.281, 4.451], [-2.517, -8.826, 4.451], [-5.036, -1.245, 4.451], [-2.516, -3.79, 4.451], [-5.036, -6.28, 4.452], [-2.516, -1.245, 4.452], [-5.036, -3.79, 4.451], [-5.034, -8.826, 4.451], [-6.293, -8.824, 5.341], [-6.295, -6.28, 5.342], [-3.777, -6.281, 5.341], [-3.776, -3.794, 5.34], [-1.258, -3.793, 5.342], [-3.776, -1.248, 5.341], [-3.776, -8.827, 5.342], [-1.258, -1.249, 5.342], [-3.779, -2.521, 6.176], [-3.78, -7.554, 6.178], [-6.298, -7.552, 6.179], [-1.26, -2.521, 6.18], [-6.296, -10.072, 6.284], [-1.26, -0.002, 6.285], [-3.776, -5.037, 6.289], [-1.259, -5.036, 6.291], [-2.52, -2.517, 7.029], [-5.038, -7.553, 7.03], [-2.521, -7.553, 7.03], [-5.036, -2.517, 7.03], [-5.035, -5.037, 7.217], [-5.037, -0.0, 7.213], [-2.52, -0.001, 7.212], [-2.518, -5.036, 7.218], [-5.036, -8.722, 8.02], [-5.036, -3.686, 8.022], [-5.035, -6.386, 8.025], [-2.518, -8.722, 8.02], [-2.517, -3.685, 8.021], [-5.033, -1.348, 8.023], [-2.52, -1.348, 8.022], [-2.52, -6.386, 8.025], [-3.776, -3.333, 8.831], [-6.295, -8.364, 8.829], [-1.259, -1.708, 8.828], [-6.295, -6.742, 8.834], [-3.778, -6.743, 8.836], [-3.777, -8.364, 8.829], [-1.259, -3.33, 8.834], [-3.776, -1.711, 8.833], [-3.775, -3.763, 9.836], [-6.296, -8.793, 9.835], [-1.26, -1.28, 9.836], [-6.297, -6.309, 9.842], [-3.776, -8.79, 9.836], [-3.776, -6.311, 9.843], [-1.259, -3.756, 9.841], [-3.774, -1.277, 9.842], [-5.287, -9.336, 12.634], [-4.03, -4.301, 12.64], [-5.062, -6.777, 13.056], [-3.802, -1.74, 13.056], [-2.542, -6.176, 13.623], [-1.282, -1.14, 13.623], [-1.395, -3.775, 13.898], [-2.652, -8.811, 13.898], [-5.106, -8.212, 15.161], [-3.848, -3.175, 15.162], [-5.166, -5.454, 15.471], [-3.906, -0.419, 15.472], [-1.305, -2.368, 16.322], [-2.564, -7.403, 16.321], [-3.815, -9.799, 16.754], [-2.556, -4.764, 16.754], [-5.073, -6.74, 17.748], [-3.814, -1.705, 17.748], [-5.098, -4.05, 18.027], [-6.357, -9.085, 18.026], [-1.294, -1.058, 18.993], [-2.552, -6.093, 18.993], [-2.527, -3.402, 19.317], [-3.787, -8.437, 19.317], [-3.758, -0.409, 20.28], [-5.016, -5.445, 20.281], [-6.302, -7.79, 20.562], [-5.042, -2.754, 20.561], [-2.524, -4.73, 21.556], [-3.783, -9.766, 21.556], [-2.52, -2.091, 21.987], [-3.778, -7.127, 21.988]]}}, {"contact_face": "(012)", "contact_strains_percent": [4.2, -0.0], "area_angstrom2": 50.7, "formula": "C160H16Ge26Ti12", "electron_barrier_eV": 4.94, "hole_barrier_eV": 0.35, "interface_energy_J_per_m2": 1.63, "k_mesh": [6, 4, 1], "largest_force_eV_per_angstrom": 0.22, "relaxation_settled": true, "thickest_mixed_layer_angstrom": 0.0, "contact_atoms": 38, "contact_atoms_over_3.6_angstrom_from_the_semiconductors": 38, "structure_from_the_learned_potential": {"lattice_angstrom": [[-5.035, 0.0, 0.0], [-2.518, -10.071, 0.0], [0.98, 4.219, 35.498]], "species": ["Ge", "Ge", "Ti", "Ge", "Ge", "Ti", "Ge", "Ge", "Ti", "Ge", "Ge", "H", "H", "H", "H", "H", "H", "H", "H", "C", "C", "C", "C", "C", "C", "C", "C", "C", "C", "C", "C", "C", "C", "C", "C", "C", "C", "C", "C", "C", "C", "C", "C", "C", "C", "C", "C", "C", "C", "C", "C", "C", "C", "C", "C", "C", "C", "C", "C", "C", "C", "C", "C", "C", "C", "C", "C", "C", "C", "C", "C", "C", "C", "C", "C", "C", "C", "C", "C", "C", "C", "C", "C", "C", "C", "C", "C", "C", "C", "C", "C", "C", "C", "C", "C", "C", "C", "C", "C", "C", "C", "C", "C", "C", "C", "C", "C", "C", "C", "C", "C", "C", "C", "C", "C", "C", "C", "C", "C", "C", "C", "C", "C", "C", "C", "C", "C", "C", "C", "C", "C", "C", "C", "C", "C", "C", "C", "C", "C", "C", "C", "C", "C", "C", "C", "C", "C", "C", "C", "C", "C", "C", "C", "C", "C", "C", "C", "C", "C", "C", "C", "C", "C", "C", "C", "C", "C", "C", "C", "C", "C", "C", "C", "C", "C", "C", "C", "C", "C", "H", "H", "H", "H", "H", "H", "H", "H", "Ge", "Ge", "Ti", "Ge", "Ge", "Ti", "Ge", "Ge", "Ti", "Ge", "Ge", "Ti", "Ge", "Ge", "Ti", "Ge", "Ge", "Ti", "Ge", "Ge", "Ti", "Ge", "Ge", "Ti", "Ge", "Ge", "Ti"], "cartesian_positions_angstrom": [[-6.146, -7.157, -14.627], [-4.816, -1.346, -14.256], [-3.627, -5.857, -13.852], [-2.387, -0.112, -13.757], [-4.869, -3.682, -13.061], [-7.392, -8.942, -12.959], [-2.351, -4.015, -12.338], [-6.038, -6.49, -12.28], [-1.178, -1.665, -12.09], [-4.835, -8.878, -11.633], [-3.692, -1.021, -11.492], [-1.255, -5.012, -8.948], [-3.778, -2.532, -8.935], [-3.766, -5.015, -8.944], [-3.774, -7.584, -8.946], [-1.26, -2.527, -8.943], [-6.296, -7.577, -8.94], [-6.285, -10.047, -8.94], [-1.25, 0.021, -8.947], [-3.776, -2.962, -7.934], [-6.285, -9.619, -7.934], [-6.293, -8.005, -7.937], [-3.775, -8.003, -7.938], [-1.26, -2.963, -7.938], [-3.77, -4.579, -7.942], [-3.769, -9.622, -7.941], [-1.252, -4.58, -7.942], [-5.027, -9.976, -7.124], [-2.517, -2.606, -7.13], [-2.516, -7.649, -7.126], [-5.036, -7.656, -7.124], [-5.038, -2.608, -7.129], [-5.028, -4.938, -7.127], [-2.511, -9.97, -7.124], [-2.511, -4.939, -7.129], [-2.512, -1.258, -6.308], [-5.035, -1.252, -6.317], [-5.033, -6.299, -6.318], [-2.516, -6.295, -6.315], [-5.033, -3.773, -6.14], [-2.516, -3.771, -6.14], [-2.514, -8.809, -6.137], [-5.033, -8.815, -6.136], [-1.252, -1.254, -5.384], [-3.778, -1.254, -5.385], [-3.775, -6.301, -5.388], [-6.292, -6.292, -5.385], [-1.257, -3.775, -5.288], [-3.773, -8.811, -5.288], [-6.29, -8.81, -5.29], [-3.775, -3.772, -5.291], [-1.257, -0.01, -4.443], [-3.777, -7.543, -4.442], [-6.294, -5.043, -4.447], [-1.26, -2.504, -4.449], [-6.293, -7.544, -4.447], [-3.779, -0.004, -4.445], [-3.777, -2.506, -4.447], [-3.777, -5.044, -4.454], [-5.036, -10.071, -3.561], [-5.036, -7.553, -3.561], [-5.036, -5.036, -3.561], [-2.518, -10.071, -3.561], [-2.518, -7.553, -3.561], [-2.518, -5.036, -3.561], [-2.518, -2.518, -3.561], [-5.036, -2.518, -3.561], [-5.036, -8.812, -2.67], [-5.036, -6.294, -2.67], [-5.036, -3.777, -2.67], [-2.518, -8.812, -2.67], [-2.518, -6.294, -2.67], [-2.518, -3.777, -2.67], [-2.518, -1.259, -2.67], [-5.036, -1.259, -2.67], [-1.259, -1.259, -1.78], [-3.777, -8.812, -1.78], [-3.777, -6.294, -1.78], [-3.777, -1.259, -1.78], [-6.294, -8.812, -1.78], [-6.294, -6.294, -1.78], [-1.259, -3.777, -1.78], [-3.777, -3.777, -1.78], [-3.777, -10.071, -0.89], [-3.777, -7.553, -0.89], [-3.777, -5.036, -0.89], [-3.777, 0.0, -0.89], [-6.294, -7.553, -0.89], [-6.294, -5.036, -0.89], [-1.259, -2.518, -0.89], [-3.777, -2.518, -0.89], [-5.036, -2.518, 0.0], [-2.518, -10.071, 0.0], [-2.518, -7.553, 0.0], [-2.518, -2.518, 0.0], [-5.036, -10.071, 0.0], [-5.036, -7.553, 0.0], [-5.036, -5.036, 0.0], [-2.518, -5.036, 0.0], [-5.036, -1.259, 0.89], [-2.518, -8.812, 0.89], [-2.518, -6.294, 0.89], [-2.518, -1.259, 0.89], [-5.036, -8.812, 0.89], [-5.036, -6.294, 0.89], [-5.036, -3.777, 0.89], [-2.518, -3.777, 0.89], [-3.777, -3.777, 1.78], [-3.777, -1.259, 1.78], [-6.294, -8.812, 1.78], [-1.259, -3.777, 1.78], [-1.259, -1.259, 1.78], [-3.777, -8.812, 1.78], [-3.777, -6.294, 1.78], [-6.294, -6.294, 1.78], [-3.777, -2.518, 2.67], [-6.294, -10.071, 2.67], [-6.294, -7.553, 2.67], [-1.259, -2.518, 2.67], [-3.777, -10.071, 2.67], [-3.777, -7.553, 2.67], [-3.777, -5.036, 2.67], [-1.259, -5.036, 2.67], [-2.518, -5.036, 3.561], [-2.518, -2.518, 3.561], [-5.036, -10.071, 3.561], [-5.036, -5.036, 3.561], [-5.036, -2.518, 3.561], [-2.518, -10.071, 3.561], [-2.518, -7.553, 3.561], [-5.036, -7.553, 3.561], [-5.036, -6.281, 4.449], [-5.036, -8.826, 4.452], [-2.519, -3.792, 4.45], [-5.034, -3.791, 4.448], [-5.032, -1.245, 4.451], [-2.52, -6.282, 4.451], [-2.515, -1.244, 4.448], [-2.522, -8.825, 4.452], [-6.295, -6.28, 5.341], [-3.778, -3.793, 5.342], [-1.257, -1.248, 5.34], [-1.257, -3.791, 5.342], [-6.298, -8.826, 5.345], [-3.772, -1.241, 5.34], [-3.779, -8.826, 5.346], [-3.778, -6.281, 5.344], [-1.259, -2.519, 6.181], [-6.296, -7.548, 6.18], [-3.78, -7.557, 6.183], [-3.776, -2.518, 6.181], [-3.777, -0.001, 6.282], [-6.291, -5.034, 6.283], [-3.772, -5.033, 6.286], [-1.262, -0.007, 6.286], [-5.04, -7.555, 7.026], [-5.033, -2.52, 7.032], [-2.518, -2.518, 7.033], [-2.521, -7.554, 7.029], [-5.033, -5.037, 7.204], [-2.52, -0.001, 7.212], [-2.514, -5.036, 7.212], [-5.038, -0.002, 7.21], [-5.04, -6.391, 8.012], [-2.52, -6.39, 8.013], [-2.521, -8.72, 8.015], [-2.518, -3.682, 8.02], [-5.036, -8.718, 8.019], [-5.033, -3.683, 8.02], [-5.034, -1.356, 8.022], [-2.513, -1.35, 8.025], [-1.257, -3.321, 8.836], [-6.297, -6.741, 8.821], [-6.295, -8.358, 8.831], [-3.778, -8.362, 8.829], [-3.782, -6.743, 8.827], [-3.778, -3.322, 8.834], [-1.257, -1.71, 8.832], [-3.773, -1.706, 8.832], [-6.293, -6.306, 9.824], [-1.259, -3.764, 9.836], [-6.297, -8.795, 9.832], [-3.786, -6.308, 9.828], [-3.778, -8.8, 9.83], [-3.776, -3.772, 9.83], [-3.773, -1.272, 9.835], [-1.254, -1.275, 9.833], [-6.323, -5.257, 12.41], [-2.658, -7.485, 12.55], [-3.799, -4.624, 13.011], [-6.473, -9.879, 13.199], [-2.621, -2.276, 13.248], [-5.136, -7.425, 13.879], [-5.139, -2.608, 13.987], [-2.591, -6.182, 14.672], [-1.349, -0.429, 14.769], [-5.198, -4.949, 15.178], [-6.388, -9.206, 15.548], [-2.663, -3.577, 15.757], [-3.898, -7.997, 16.087], [-5.138, -2.095, 16.488], [-6.357, -6.601, 16.826], [-2.616, -0.951, 16.978], [-3.873, -5.174, 17.42], [-2.659, -9.606, 17.738], [-1.387, -3.881, 17.994], [-5.129, -8.262, 18.42], [-3.858, -2.536, 18.675], [-2.644, -6.972, 18.997], [-1.381, -1.128, 19.433], [-5.198, -5.542, 19.589], [-6.411, -10.043, 19.93], [-2.616, -4.143, 20.331], [-3.855, -8.569, 20.656]]}, "structure_relaxed_in_r2scan": {"lattice_angstrom": [[-5.035, 0.0, 0.0], [-2.518, -10.071, 0.0], [1.012, 4.188, 35.611]], "species": ["Ge", "Ge", "Ti", "Ge", "Ge", "Ti", "Ge", "Ge", "Ti", "Ge", "Ge", "H", "H", "H", "H", "H", "H", "H", "H", "C", "C", "C", "C", "C", "C", "C", "C", "C", "C", "C", "C", "C", "C", "C", "C", "C", "C", "C", "C", "C", "C", "C", "C", "C", "C", "C", "C", "C", "C", "C", "C", "C", "C", "C", "C", "C", "C", "C", "C", "C", "C", "C", "C", "C", "C", "C", "C", "C", "C", "C", "C", "C", "C", "C", "C", "C", "C", "C", "C", "C", "C", "C", "C", "C", "C", "C", "C", "C", "C", "C", "C", "C", "C", "C", "C", "C", "C", "C", "C", "C", "C", "C", "C", "C", "C", "C", "C", "C", "C", "C", "C", "C", "C", "C", "C", "C", "C", "C", "C", "C", "C", "C", "C", "C", "C", "C", "C", "C", "C", "C", "C", "C", "C", "C", "C", "C", "C", "C", "C", "C", "C", "C", "C", "C", "C", "C", "C", "C", "C", "C", "C", "C", "C", "C", "C", "C", "C", "C", "C", "C", "C", "C", "C", "C", "C", "C", "C", "C", "C", "C", "C", "C", "C", "C", "C", "C", "C", "C", "C", "H", "H", "H", "H", "H", "H", "H", "H", "Ge", "Ge", "Ti", "Ge", "Ge", "Ti", "Ge", "Ge", "Ti", "Ge", "Ge", "Ti", "Ge", "Ge", "Ti", "Ge", "Ge", "Ti", "Ge", "Ge", "Ti", "Ge", "Ge", "Ti", "Ge", "Ge", "Ti"], "cartesian_positions_angstrom": [[-6.142, -7.188, -14.706], [-4.852, -1.343, -14.361], [-3.663, -5.859, -13.929], [-2.376, -0.157, -13.842], [-4.814, -3.661, -13.09], [-7.372, -8.963, -13.084], [-2.322, -4.031, -12.46], [-6.119, -6.523, -12.34], [-1.176, -1.684, -12.164], [-4.819, -8.877, -11.731], [-3.7, -0.943, -11.554], [-1.259, -5.012, -8.956], [-3.775, -2.544, -8.951], [-3.776, -5.011, -8.957], [-3.775, -7.582, -8.945], [-1.261, -2.542, -8.951], [-6.295, -7.583, -8.948], [-6.297, -10.051, -8.944], [-1.256, 0.018, -8.949], [-3.777, -2.967, -7.941], [-6.294, -9.626, -7.937], [-6.294, -8.004, -7.937], [-3.776, -8.006, -7.936], [-1.259, -2.967, -7.94], [-3.777, -4.591, -7.948], [-3.776, -9.628, -7.942], [-1.258, -4.591, -7.948], [-5.035, -9.982, -7.131], [-2.518, -2.607, -7.132], [-2.517, -7.641, -7.129], [-5.035, -7.643, -7.13], [-5.035, -2.607, -7.133], [-5.035, -4.945, -7.137], [-2.518, -9.981, -7.131], [-2.518, -4.944, -7.136], [-2.518, -1.259, -6.321], [-5.035, -1.258, -6.322], [-5.036, -6.292, -6.324], [-2.517, -6.291, -6.323], [-5.036, -3.778, -6.142], [-2.517, -3.778, -6.142], [-2.518, -8.812, -6.14], [-5.035, -8.814, -6.14], [-1.258, -1.259, -5.394], [-3.777, -1.259, -5.393], [-3.777, -6.294, -5.394], [-6.294, -6.294, -5.394], [-1.259, -3.777, -5.293], [-3.776, -8.811, -5.292], [-6.294, -8.811, -5.292], [-3.776, -3.776, -5.293], [-1.259, -0.008, -4.45], [-3.777, -7.544, -4.45], [-6.294, -5.044, -4.451], [-1.258, -2.509, -4.45], [-6.294, -7.544, -4.45], [-3.776, -0.009, -4.45], [-3.776, -2.509, -4.45], [-3.776, -5.044, -4.451], [-5.036, -10.071, -3.561], [-5.036, -7.553, -3.561], [-5.036, -5.036, -3.561], [-2.518, -10.071, -3.561], [-2.518, -7.553, -3.561], [-2.518, -5.036, -3.561], [-2.518, -2.518, -3.561], [-5.036, -2.518, -3.561], [-5.036, -8.812, -2.67], [-5.036, -6.294, -2.67], [-5.036, -3.777, -2.67], [-2.518, -8.812, -2.67], [-2.518, -6.294, -2.67], [-2.518, -3.777, -2.67], [-2.518, -1.259, -2.67], [-5.036, -1.259, -2.67], [-1.259, -1.259, -1.78], [-3.777, -8.812, -1.78], [-3.777, -6.294, -1.78], [-3.777, -1.259, -1.78], [-6.294, -8.812, -1.78], [-6.294, -6.294, -1.78], [-1.259, -3.777, -1.78], [-3.777, -3.777, -1.78], [-3.777, -10.071, -0.89], [-3.777, -7.553, -0.89], [-3.777, -5.036, -0.89], [-3.777, 0.0, -0.89], [-6.294, -7.553, -0.89], [-6.294, -5.036, -0.89], [-1.259, -2.518, -0.89], [-3.777, -2.518, -0.89], [-5.036, -2.518, 0.0], [-2.518, -10.071, 0.0], [-2.518, -7.553, 0.0], [-2.518, -2.518, 0.0], [-5.036, -10.071, 0.0], [-5.036, -7.553, 0.0], [-5.036, -5.036, 0.0], [-2.518, -5.036, 0.0], [-5.036, -1.259, 0.89], [-2.518, -8.812, 0.89], [-2.518, -6.294, 0.89], [-2.518, -1.259, 0.89], [-5.036, -8.812, 0.89], [-5.036, -6.294, 0.89], [-5.036, -3.777, 0.89], [-2.518, -3.777, 0.89], [-3.777, -3.777, 1.78], [-3.777, -1.259, 1.78], [-6.294, -8.812, 1.78], [-1.259, -3.777, 1.78], [-1.259, -1.259, 1.78], [-3.777, -8.812, 1.78], [-3.777, -6.294, 1.78], [-6.294, -6.294, 1.78], [-3.777, -2.518, 2.67], [-6.294, -10.071, 2.67], [-6.294, -7.553, 2.67], [-1.259, -2.518, 2.67], [-3.777, -10.071, 2.67], [-3.777, -7.553, 2.67], [-3.777, -5.036, 2.67], [-1.259, -5.036, 2.67], [-2.518, -5.036, 3.561], [-2.518, -2.518, 3.561], [-5.036, -10.071, 3.561], [-5.036, -5.036, 3.561], [-5.036, -2.518, 3.561], [-2.518, -10.071, 3.561], [-2.518, -7.553, 3.561], [-5.036, -7.553, 3.561], [-5.035, -6.28, 4.451], [-5.036, -8.826, 4.451], [-2.518, -3.79, 4.451], [-5.035, -3.79, 4.451], [-5.035, -1.245, 4.451], [-2.518, -6.28, 4.45], [-2.518, -1.246, 4.451], [-2.518, -8.826, 4.45], [-6.294, -6.28, 5.339], [-3.777, -3.789, 5.34], [-1.259, -1.246, 5.341], [-1.259, -3.789, 5.339], [-6.294, -8.826, 5.339], [-3.777, -1.246, 5.341], [-3.776, -8.827, 5.34], [-3.777, -6.281, 5.34], [-1.259, -2.518, 6.179], [-6.295, -7.554, 6.176], [-3.776, -7.554, 6.176], [-3.776, -2.517, 6.178], [-3.777, -0.0, 6.288], [-6.295, -5.035, 6.286], [-3.776, -5.035, 6.286], [-1.259, -0.0, 6.288], [-5.035, -7.555, 7.026], [-5.036, -2.516, 7.03], [-2.518, -2.515, 7.03], [-2.518, -7.555, 7.026], [-5.036, -5.041, 7.212], [-2.518, 0.005, 7.215], [-2.517, -5.041, 7.213], [-5.035, 0.004, 7.215], [-5.035, -6.388, 8.021], [-2.518, -6.388, 8.022], [-2.518, -8.719, 8.026], [-2.517, -3.69, 8.018], [-5.035, -8.718, 8.025], [-5.036, -3.691, 8.018], [-5.035, -1.346, 8.022], [-2.518, -1.345, 8.021], [-1.259, -3.328, 8.824], [-6.294, -6.744, 8.828], [-6.295, -8.364, 8.835], [-3.776, -8.363, 8.836], [-3.777, -6.743, 8.831], [-3.776, -3.326, 8.823], [-1.259, -1.703, 8.831], [-3.776, -1.702, 8.832], [-6.292, -6.319, 9.835], [-1.26, -3.75, 9.832], [-6.293, -8.786, 9.845], [-3.779, -6.318, 9.839], [-3.778, -8.786, 9.845], [-3.775, -3.75, 9.834], [-3.775, -1.279, 9.84], [-1.26, -1.281, 9.84], [-6.329, -5.336, 12.422], [-2.689, -7.476, 12.6], [-3.816, -4.595, 13.032], [-6.412, -9.829, 13.208], [-2.664, -2.249, 13.322], [-5.172, -7.388, 13.955], [-5.207, -2.614, 13.961], [-2.617, -6.123, 14.708], [-1.328, -0.417, 14.797], [-5.177, -4.935, 15.228], [-6.403, -9.162, 15.574], [-2.662, -3.545, 15.778], [-3.885, -7.98, 16.118], [-5.116, -2.058, 16.486], [-6.34, -6.626, 16.844], [-2.62, -0.882, 17.023], [-3.862, -5.167, 17.456], [-2.638, -9.607, 17.791], [-1.37, -3.871, 18.0], [-5.129, -8.289, 18.477], [-3.861, -2.552, 18.687], [-2.638, -6.991, 19.021], [-1.36, -1.21, 19.453], [-5.195, -5.535, 19.633], [-6.416, -10.101, 19.992], [-2.612, -4.181, 20.361], [-3.837, -8.616, 20.698]]}}], "notes_on_the_results": {"notes": ["at hole barriers under 0.59 eV the Fermi level is inside r²SCAN's own valence band, whose holes may hold the barrier up", "the search could add or remove atoms at the chemical potentials given, as if from a reservoir, and the interface energy includes what that gained; had the two crystals been their only source, with pure elements left over, the same cells would give 1.58 J/m², or less if those elements reacted in turn"]}, "run_times": ["structure search with the learned potential PET-MAD, 3 runs (212 to 220 atoms): 967 to 1,878 s each on 16 vCPUs (AMD EPYC, Intel Xeon).", "r²SCAN relaxation in our DFT code, 3 runs (212 to 220 atoms): 322 to 707 s each on 16 vCPUs (AMD EPYC).", "r²SCAN single point in our DFT code, 3 runs (212 to 220 atoms): 816 to 1,317 s each on 16 vCPUs (AMD EPYC, Intel Xeon)."]}